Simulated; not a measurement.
{"formula": "BaAl2O4", "space_group": "Ama2", "property": "electronic permittivity and Born charges", "method": {"name": "HSE06 perturbation theory, with the ions held, on the structure from r²SCAN", "program": "dft", "known_error": "In our tests of HSE06 on 19 crystals without moments, the electronic permittivity was typically 2% from the measured one, and at worst 35% too low."}, "notes": ["The indices and the reflectance, at normal incidence, hold well below the gap and above the vibrations, and the polarisability is by Clausius and Mossotti's relation. A single permittivity is a mean over directions, and the single index and the reflectance follow from the mean electronic permittivity. The principal indices are listed lowest first, and the birefringence is their spread.", "Tensors have x along a and y in the plane of a and b, and a Born tensor is that of the atom at its site's listed position, with a row for each direction of the field. An element's sites are numbered in the structure's order.", "The structure's stability wasn't tested in HSE06.", "The remaining notes are on the crystal's structure and ground state.", "The gap in r²SCAN is typically 20 to 30% too narrow, by our tests."], "values": {"electronic_permittivity": 2.78, "refractive_index": 1.67, "principal_refractive_indices": [1.659, 1.673, 1.673], "birefringence": 0.014, "reflectance_below_the_gap": 0.063, "electronic_polarisability_Å3_per_formula_unit": 9.25, "electronic_permittivity_tensor": [[2.8, 0, 0], [0, 2.8, 0], [0, 0, 2.75]], "born_charges_e": [{"site": "Ba", "mean": 2.62, "tensor": [[2.89, 0, 0], [0, 2.6, 0.04], [0, 0.08, 2.39]]}, {"site": "Al", "mean": 2.51, "tensor": [[2.4, 0, 0.01], [0.01, 2.56, 0.02], [0.01, -0.01, 2.58]]}, {"site": "O1", "mean": -1.9, "tensor": [[-1.73, 0.37, 0], [0.35, -2.24, 0], [0, 0, -1.73]]}, {"site": "O2", "mean": -1.96, "tensor": [[-2.52, 0, 0], [0, -1.75, -0.18], [0, -0.17, -1.6]]}, {"site": "O3", "mean": -1.89, "tensor": [[-1.72, -0.31, -0.24], [-0.27, -1.86, -0.13], [-0.19, -0.12, -2.1]]}]}, "measured": ["Measured on BaAl2O4 (P63): refractive index 1.683 (at 589 nm)."], "structure": {"cell": {"a": 8.808, "b": 9.124, "c": 5.172}, "sites": [["Ba", "4b", 0.25, 0.003, 0], ["Al", "8c", 0.0546, 0.3303, 0.0111], ["O", "4a", 0, 0, 0.6385], ["O", "4b", 0.25, 0.3181, 0.066], ["O", "8c", 0.0252, 0.3191, 0.6759]], "relaxed_in": "r²SCAN", "starting_structure": "a calculated one from the Open Quantum Materials Database"}, "ground_state": {"method": "r²SCAN", "program": "dft", "energy_above_hull_meV_per_atom": 0, "magnetic_order": "none"}, "run_times": {"this_property": ["HSE06 single point (14 atoms, 18 k-points): 10 s on 16 vCPUs (AMD EPYC).", "HSE06 DFPT permittivity and Born charges with their ground state (14 atoms, 18 k-points, further k-points of its own for the field's response): 38 s on 16 vCPUs (AMD EPYC).", "Together these used 13 vCPU-minutes."]}}